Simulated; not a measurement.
{"formula": "Ge3N4", "space_group": "P6_3/m", "property": "phonon-limited carrier mobility", "of": {"carriers": "electrons"}, "method": {"name": "Iterated Boltzmann equation with all phonons and electron–phonon matrix elements in PBEsol at the structure given, dipoles and quadrupoles included, on bands that our own script fitted to HSE06's, without spin–orbit coupling", "program": "ABINIT 10.8.3, and our DFT code for HSE06's bands", "known_error": "It leaves out defects, dopants and two-phonon scattering, and in our tests on ten mobilities it gave 0.7 to 3.2 times the measured value, and typically 1.7 times."}, "notes": ["The conductivity mass is the harmonic mean over three axes.", "Values without an axis are means over directions.", "The acoustic phonons' share is that of the resistivity's mean over directions, on the coarser mesh of wavevectors.", "The remaining notes are on the crystal's structure and ground state.", "The gap in r²SCAN is typically 20 to 30% too narrow, by our tests."], "caution": "Some of these results are doubtful; see the notes after them.", "values": {"drift_mobility_300K_cm2_per_V_s": 470, "drift_mobility_by_axis_300K_cm2_per_V_s": {"a": 460, "c": 490}, "weighted_mobility_300K_cm2_per_V_s": 66, "diffusion_coefficient_300K_cm2_per_s": 12, "momentum_relaxation_time_300K_fs": 73, "acoustic_branches_share_of_resistance_to_nearest_5_percent": 5, "conductivity_mass_300K_in_electron_masses": 0.28, "conductivity_mass_by_axis_300K_in_electron_masses": {"a": 0.29, "c": 0.25}, "density_of_states_mass_of_all_valleys_300K_in_electron_masses": 0.27, "effective_density_of_states_300K_1e19_per_cm3": 0.35, "modelled_seebeck_coefficient_at_1e18_per_cm3_300K_microvolt_per_K": -280, "modelled_highest_power_factor_300K_microwatt_per_cm_K2": 7.0, "electronic_permittivity": 4.5, "static_permittivity": 9.2, "highest_phonon_energy_meV": 115}, "structure": {"cell": {"a": 8.043, "c": 3.08}, "sites": [["Ge", "6h", 0.1713, 0.4063, 0.25], ["N", "2c", "1/3", "2/3", 0.25], ["N", "6h", 0.3306, 0.3028, 0.25]], "relaxed_in": "r²SCAN", "starting_structure": "a calculated one from the Materials Project"}, "ground_state": {"method": "r²SCAN", "program": "our DFT code", "energy_above_hull_meV_per_atom": 0, "magnetic_order": "none"}, "notes_on_the_results": {"notes": ["The electrons lie in one valley at Γ.", "The permittivities are PBEsol's, with its gap widened by 1.51 eV, as much as HSE06 widens it between PBEsol's edges. 1/ε∞ − 1/ε₀, together with the polar phonons' energy, sets how strongly those of long wavelength scatter. At shorter wavelengths the scattering keeps more of PBEsol's own screening.", "The Seebeck coefficient and the power factor are from a model with these carriers alone, in which the conductivity is a power of the energy, fitted to the Boltzmann equation's solution. The power factor is the highest within the doping that the model covers, at about 4 × 10¹⁸ per cm³. The model leaves out scattering by dopants, screening by their carriers, and phonon drag. In our tests on 19 samples of seven crystals, within the doping that it covers, it gave 0.3 to 1.4 times the measured Seebeck coefficients, and typically 0.8 times. It gave 1.2 to 6 times four measured power factors. Whether a crystal with so wide a gap can be doped that far isn't calculated. With a third as many wavevectors the power factor is 12% higher.", "With PBEsol's own bands (conductivity mass 0.27 mₑ) and electronic permittivity (5.2), the mobility would be about 1.1 times as high. With a third as many wavevectors for the carriers, the mobility is 12% higher, so a finer mesh would probably lower it further. That is for the mean. The coarser mesh gives 480 in the basal plane and 610 along c."]}, "run_times": {"this_property": ["ABINIT, PBEsol search for band valleys with its ground state (14 atoms): 15 min on 32 vCPUs (Intel Xeon).", "ABINIT, PBEsol DFPT electron–phonon coupling with its ground state and iterative Boltzmann mobilities (14 atoms, 20-point q-mesh, k-meshes up to 36×36×94 near the band edge): 3.4 h on 60 vCPUs (Intel Xeon)."]}}